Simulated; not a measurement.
{"formula": "Hf4AuAl3", "space_group": "Pmm2", "property": "Bader charges", "method": {"name": "r²SCAN, with Bader's analysis of the density", "program": "our DFT code", "known_error": "In our tests on over 100 crystals, our DFT code's and VASP's mean charges of an element differed by 0.01 e in the median, and by about 0.3 e at most, in perchlorates, where our DFT code's match a calculation with all the electrons."}, "notes": ["Sites are numbered by element in the order of the structure's list, and are given only where an element's atoms differ by 0.05 e or more.", "A Bader charge is not an oxidation state: in a salt it's usually smaller, and in an alloy it also counts how the atoms share the space.", "Our own script averages the atoms' charges, and gives any maximum of the density on a bond between two like atoms of a non-metal or metalloid to those atoms.", "Electrons between the atoms, as in an electride, count as an atom's unless the density has a maximum there.", "The values leave out spin–orbit coupling."], "structure": {"cell": {"a": 3.289, "b": 4.237, "c": 10.922}, "sites": [["Hf", "1a", 0, 0, 0], ["Hf", "1b", 0, 0.5, 0.3233], ["Hf", "1c", 0.5, 0, 0.4921], ["Hf", "1d", 0.5, 0.5, 0.8284], ["Au", "1a", 0, 0, 0.7308], ["Al", "1b", 0, 0.5, 0.5898], ["Al", "1c", 0.5, 0, 0.231], ["Al", "1d", 0.5, 0.5, 0.0897]], "relaxed_in": "r²SCAN", "starting_structure": "a calculated one from the Alexandria database"}, "values": {"mean_charges_e": {"Hf": 1.04, "Au": -2.33, "Al": -0.62}, "charges_of_unlike_sites_e": {"Hf1": 0.98, "Hf2": 0.92, "Hf3": 0.98, "Hf4": 1.3, "Al1": -0.01, "Al2": -0.9, "Al3": -0.94}, "mean_basin_volumes_Å3": {"Hf": 17.2, "Au": 27.4, "Al": 18.7}}, "ground_state": {"method": "r²SCAN", "program": "our DFT code", "energy_above_hull_meV_per_atom": 45, "magnetic_order": "none"}, "run_times": {"this_property": ["Our DFT code, r²SCAN single point with Bader charges (8 atoms, 594 k-points): 69 s on 4 vCPUs (AMD EPYC)."]}}